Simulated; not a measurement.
{"formula": "Li4CeY3S8", "space_group": "R-3m", "property": "effective masses", "method": {"name": "r²SCAN without spin–orbit coupling or phonons, as the bare bands' conductivity masses, averaged over each edge's carriers at 300 K", "program": "The DFT code and BoltzTraP2 26.3.1", "known_error": "We have no test on magnets or on bands as narrow as its holes', whose masses depend strongly on the functional, and whose real carriers often hop as small polarons."}, "notes": ["A carrier's mass is the harmonic mean over directions.", "The distance to the next band is the least at one k-point, among the states within 0.1 eV of the edge.", "A density-of-states mass is that of one band with both spins which would hold as many carriers.", "The moments are held in their order, which a real crystal may have lost at 300 K. Another order, even of nearly the same energy, can halve or double a heavy mass.", "Values are capped at 50 mₑ. A heavier mass is only rough, and the interpolation's noise can make it far too light.", "The calculated cell is nearly 4 copies of a smaller one. That folds the bands, so the next band can be the same one, brought from another wavevector.", "The remaining notes are on the crystal's structure and ground state.", "r²SCAN leaves the 4f electron of trivalent Ce at the Fermi level, which can make an insulator a metal. A partly filled 4f shell has several states in r²SCAN, and a calculation can end in one that is up to 0.1 eV per atom above the lowest.", "Beside the open 4f shell of trivalent Ce, Eu or Yb, the gap in r²SCAN usually opens at the 4f levels, and was 4 to 8 times too narrow in our tests on five oxides.", "r²SCAN can choose the wrong magnetic order, or give one to a crystal that really has none."], "caution": "Some of these results are doubtful; see the notes after them.", "structure": {"cell": {"a": 7.916, "c": 18.549}, "sites": [["Li", "3a", 0, 0, 0], ["Li", "9e", 0.5, 0, 0], ["Ce", "3b", 0, 0, 0.5], ["Y", "9d", 0.5, 0, 0.5], ["S", "6c", 0, 0, 0.2496], ["S", "18h", 0.1622, 0.8378, 0.0827]], "relaxed_in": "r²SCAN", "starting_structure": "a calculated one from the Alexandria database"}, "values": {"electron_mass_mₑ": 0.59, "electron_masses_by_direction_mₑ": {"in the ab plane": 0.56, "along c": 0.66}, "electron_density_of_states_mass_mₑ": 0.68, "effective_density_of_conduction_states_at_300_K_per_cm3": 1.4e+19, "distance_to_the_next_conduction_band_of_its_spin_eV": 0.0, "distance_to_the_conduction_bottom_of_the_other_spin_eV": 0.05, "hole_mass_mₑ": "over 50", "hole_masses_by_direction_mₑ": {"in the ab plane": "over 50", "along c": "over 50"}, "hole_density_of_states_mass_mₑ": 18, "effective_density_of_valence_states_at_300_K_per_cm3": 2e+21, "distance_to_the_next_valence_band_of_its_spin_eV": 1.93, "distance_to_the_valence_top_of_the_other_spin_eV": 1.92}, "ground_state": {"method": "r²SCAN", "program": "dft", "energy_above_hull_meV_per_atom": 15, "magnetic_order": "ferromagnetic", "kind_of_order_is_decided_in_this_method": false}, "notes_on_the_results": {"notes": ["Two bands of one spin meet at the conduction bottom, to within 5 meV.", "Holes: 390 mₑ in the ab plane and 880 along c, with a harmonic mean of 480. Their density-of-states mass, that of one band with both spins which would hold as many carriers as all their valleys do, is 18.3 mₑ. At the edge's own wavevector, the next band of its spin lies 2.26 eV lower. Among the states within 0.1 eV of the edge, that vertical distance falls to about 1.93 eV. The other spin's edge lies about 1.92 eV lower.", "The gap of these bands, 0.48 eV, is well under HSE06's, 2.54, so their edges may be other states than the real ones, or have other shapes.", "The conduction band may be cerium's 4f, which r²SCAN misplaces.", "The remaining notes are on the crystal's structure and ground state.", "The magnetic order is undecided, since the lowest states are too close to rank with confidence. The spins lie 7.7 Å or more apart and hardly couple, so they would be paramagnetic at all but the lowest temperatures."]}, "run_times": {"this_property": ["r²SCAN single point with band energies, 5 runs (16 atoms, 128 k-points, spin-polarised): from 26 s (bands at 28 k-points) to 74 s (bands at 320 k-points) on 16 vCPUs (Intel Xeon), summing to 4.2 min.", "BoltzTraP2, band interpolation and Boltzmann transport (16 atoms, 7 bands, 177 irreducible k-points): 3 s on 4 vCPUs (AMD EPYC).", "Together these used 67 vCPU-minutes."]}}